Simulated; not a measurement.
{"formula": "NaZnP", "space_group": "P4/nmm", "property": "point defect", "of": {"defect": "Fe on Zn's site"}, "method": {"name": "HSE06 supercell at one k-point, with the atoms held where r²SCAN left them after a search in PBEsol, and corrected for its size", "program": "VASP 6.6.1, with our DFT code for the band gap and the permittivities, and pydefect 0.10.1 for the correction", "known_error": "Twelve levels of V to Ni in five semiconductors, none an oxide or halide, lay 0.2 eV too near the valence band on average and up to 0.75."}, "notes": ["Charges from +4 to −4 were calculated, in a supercell of 48 atoms whose images lie 10.6 Å apart. There, at one mean-value k-point, away from Γ, VASP relaxed 42 defect structures with PBEsol, and then, with r²SCAN, the best at each charge that the defect held. A relaxation stops, often at its first step in the second functional, once it is predicted to gain under 4 meV more in the first or 8 meV in the second, and that gain is counted. One that runs out of steps may have up to 50 meV left. The size correction (after Kumagai and Oba) uses a static permittivity of 10.8 to 18.2 by axis.", "VASP then ran HSE06 on four of the defect's structures and on the perfect cell, with the atoms held. Those are the states that were stable in r²SCAN or might become so, with any other spin that lay lowest in PBEsol but that neither of the two could hold, and the hybrid hasn't tested any other charge. The valence-band top is the perfect cell's highest level, moved by r²SCAN's step from its k-point to the true top, and the gap of 1.8 eV is HSE06's by our DFT code.", "Where Fe has a partly filled d or f shell, its levels are less sure, since its structures and spins come from semilocal functionals, and a hybrid too can misplace such a shell.", "An electron that might trap itself beside it wasn't sought. Only the nearest neighbours are listed, so longer bonds may be left out.", "The remaining notes are on the crystal's structure and ground state.", "A real form can lie above another if it is made at high pressure or temperature. DFT can also misrank two forms, as r²SCAN puts rutile above anatase, and hcp Co above bcc.", "The gap in r²SCAN is typically 20 to 30% too narrow, by our tests."], "caution": "The crystal's structure or ground state is in some doubt; see the notes after the results.", "values": {"host_band_gap_eV": 1.77, "stable_charges": [1, 0, -1], "transition_levels": [{"charges": "+1/0", "above_valence_band_eV": 0.18, "below_conduction_band_eV": 1.59}, {"charges": "0/-1", "above_valence_band_eV": 1.36, "below_conduction_band_eV": 0.41}]}, "structure": {"origin_choice": 2, "cell": {"a": 4.03, "c": 6.864}, "sites": [["Na", "2c", 0.25, 0.25, 0.3552], ["Zn", "2a", 0.75, 0.25, 0], ["P", "2c", 0.25, 0.25, 0.7886]], "relaxed_in": "r²SCAN", "starting_structure": "a calculated one from the Materials Project"}, "ground_state": {"method": "r²SCAN", "program": "our DFT code", "energy_above_hull_meV_per_atom": 21, "magnetic_order": "none"}, "notes_on_the_results": {"notes": ["As the Fermi level rises through the gap, the defect's charge goes from +1 to 0, then −1. (+1/0) lies 0.18 eV above the valence-band top and 1.59 eV below the conduction-band bottom. (0/−1) lies 1.36 eV above the valence-band top and 0.41 eV below the conduction-band bottom.", "Counting from the valence-band top, the study from r²SCAN's energies, in the same gap, has (+1/0) at 0.51 eV; (0/−1) at 1.22 eV.", "At a charge of 0, with four unpaired electrons and 94% of the atoms' spin on one Fe, it has 4 P at 2.47 Å and 4 Zn at 2.82 to 2.84 Å, where Zn had 4 P at 2.48 Å and 4 Zn at 2.85 Å. At a charge of −1, with three unpaired electrons and 98% of the atoms' spin on one Fe, it has 4 P at 2.53 Å and 4 Zn at 2.76 Å, where Zn had 4 P at 2.48 Å and 4 Zn at 2.85 Å. At a charge of +1, with five unpaired electrons and 86% of the atoms' spin on one Fe, it has 4 P at 2.40 Å and 4 Zn at 2.86 Å, where Zn had 4 P at 2.48 Å and 4 Zn at 2.85 Å.", "The remaining notes are on the crystal's structure and ground state.", "The crystal lies 21 meV per atom above another structure of this formula, one built by analogy with a form of KZnP, in space group P6_3/mmc."]}, "run_times": {"this_property": ["Our DFT code, r²SCAN single point (6 atoms, 96 k-points): 4 s on 4 vCPUs (AMD EPYC).", "Our DFT code, HSE06 single point with band energies (6 atoms, 128 k-points, bands at 3 k-points): 28 s on 16 vCPUs (AMD EPYC).", "Our DFT code, r²SCAN single point with band energies (6 atoms, 245 k-points, bands at 4 k-points): 4 s on 4 vCPUs (AMD EPYC).", "Our DFT code, r²SCAN DFPT Γ-point phonons, permittivity and Born charges with their ground state (6 atoms, 192 k-points, 1,352-point k-mesh for the density and further k-points of its own for the field's response): 36 s on 16 vCPUs (Intel Xeon).", "pydefect, finite-size charge corrections, 49 runs: 2 to 3 s each on 4 vCPUs, summing to 1.9 min.", "Its runs, timed or not, include those on the perfect crystal, and the semilocal search for the defect's structures."]}}